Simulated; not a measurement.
{"formula": "BP", "crystal": "BP", "space_group": "F-43m", "property": "how much a point defect lowers the lattice thermal conductivity", "of": {"defect": "C between the atoms", "charge": 0, "unpaired_electrons": 0, "masses_amu": {"C": 12.0}, "1e20_per_cm3_as_percent_of_the_atoms": 0.12}, "series": ["Defects between the atoms in BP, at a charge of 0, as scatterers of heat", "C between the atoms in BP, at each charge, as a scatterer of heat", "C between the atoms in different crystals, at a charge of 0, as a scatterer of heat"], "method": {"programs": "VASP 6.6.1 for the forces, phono3py 4.13 for three-phonon scattering and the Boltzmann equation, FourPhonon 1.3 for four-phonon scattering, and our own scripts for the sum over the three lowest branches, isotope scattering (by Tamura's formula), relaxations, force constants and T-matrix", "steps": ["The defect's spin and starting structure were taken from a separate search of ours in VASP, among several structures. By that search's energies in r²SCAN, set against HSE06's band edges, this is its stable charge for Fermi levels from 1.05 to 1.68 eV above the valence-band top, in a gap of 1.96 eV.", "It was relaxed in r²SCAN in supercells of 64 and 216 sites, and from r²SCAN's structure in HSE06 and in PBEsol in 64, each at that method's own lattice constants. Since one k-point can distort a defect in the small supercell, r²SCAN relaxed it there with 4 symmetric ones, and the force that one alone then leaves was taken out of the other two methods' relaxations. Its distances and stretching constants are given for the large supercell in r²SCAN, and for the small one in the other two.", "In each of those, force constants were calculated for the guest and its first neighbours, and for any far-moved or spin-bearing atoms and their neighbours, by moves of ±0.02 Å, with symmetry used for equivalent atoms. In r²SCAN's small supercell that was done for the nearest 18 atoms, out to about the second neighbours, and every method takes the outer ones' part from there. HSE06 and PBEsol take the change from the small supercell to the large one from r²SCAN. Further out, to about 9 Å, the change in the force constants comes from the defect's strain and the pure crystal's third-order constants.", "Each phonon's rate of scattering is the T-matrix's, which holds to all orders for one defect in an endless crystal (after Mingo and others, 2010). It's averaged over the defect's orientations, multiplied by the concentration, and added to the phonon's other rates. A rate that is given for a frequency is a weighted mean over the phonons within about 12% of it, each scaled to it as the fourth power (or within about 20% and as the square, for the pure crystal's). So near a sharp resonance it can be far from the rate at that very frequency. Mass and bonds interfere, so their separate parts don't add up to the whole. A resonance here is a frequency at which one scattering channel's phase shift rises through an odd multiple of π/2, where that channel scatters as strongly as it can. It may be sharp or very broad, and is counted only if the shift goes on by at least 0.1π before it falls back. The shifts are found with the crystal's spectrum smoothed over about 0.2% of its highest frequency, so a resonance that needs a sharper feature of that spectrum, such as a flat band's edge, isn't counted. In 200 tests on coarser grids of frequencies and wavevectors, 96% gave the same result within 3%. In the others the lowest resonance moved by up to 60%, or was found on only one grid.", "The pure crystal was relaxed in each method, at 0 K and with no thermal expansion. HSE06's was relaxed in r²SCAN with the hybrid's change in the forces and stress added, as found in a supercell of 64 atoms.", "Its harmonic force constants come from moving each atom by ±0.02 Å, in r²SCAN in a supercell of 216 atoms. HSE06's and PBEsol's are those, plus the method's own difference from r²SCAN in 64 atoms. Each supercell has one k-point, away from Γ, and a cutoff of 420 eV. The dipoles' long-range part has VASP's Born charges in PBEsol, and the electronic permittivity in r²SCAN from our DFT code.", "Its third- and fourth-order constants were fitted to the forces in small, randomly shaken supercells, in r²SCAN and in PBEsol. HSE06 has no fit of its own. It takes r²SCAN's, with the third order multiplied by 1.04, the ratio of the two methods' cubic forces in one shaken supercell.", "The conductivity is the lattice's alone, with three-phonon, four-phonon and natural isotope scattering, and is a mean over directions unless one is named. Relaxation times were summed over a mesh of 29,791 wavevectors, except in the three lowest branches, which our own script summed over 6,000 distinct ones that crowd towards Γ. There the three- and four-phonon rates are interpolated, with the three-phonon ones near Γ calculated on meshes two and four times as fine. For longer waves than were calculated, both are taken to fall as the square of the frequency. What the full solution of the Boltzmann equation adds to the relaxation times' result was taken from a mesh of 9,261 wavevectors, and the tunnelling between branches was added."], "known_error": "This method missed our pass mark against measurements at 300 K. For 11 impurities that give few free carriers, r²SCAN's added thermal resistivity is typically off by a factor of 1.6, either way, where the mark was 1.5. The worst three are off by 2.5 to 3, and the conductivity itself typically by 22%. Of 21 pairs of their samples that differ clearly, 15 are in the right order. A twelfth impurity gave no result. No interstitial is in that check. The change in the force constants is cut off beyond the nearest atoms, in every method alike. Against r²SCAN's own forces for a frozen sound wave, on ten dopants, that put the bonds' part of the scattering off by about 10% in the middle of the acoustic band, and by a typical factor of 1.5 (2.7 at worst) at the lowest frequencies tested, either way. Against published calculations of 12 defects, r²SCAN's added resistivity is within 40% for nine. For three shallow dopants it's about two to four times smaller than theirs, which we haven't explained."}, "results": {"r²SCAN": {"mean_conductivity_at_300_K_W_per_m_K": {"pure": 452, "1e17 per cm³": 446, "1e18 per cm³": 411, "1e19 per cm³": 291, "1e20 per cm³": 133, "1e21 per cm³": 43.4}, "defects_per_cm3_that_lower_it_by": {"a tenth": 1.2e+18, "half": 2.5e+19}, "with_1e20_defects_per_cm3": {"fall_at_300_K_percent": 71, "added_thermal_resistivity_at_300_K_m_K_per_kW": 5.3, "conductivity_at_300_K_with_part_of_the_scattering_W_per_m_K": {"the change of the bonds alone, as if the guest had no mass": 140}, "other_conductivities_W_per_m_K": {"at 200 K": {"pure": 903, "with_defects": 204}, "at 400 K": {"pure": 297, "with_defects": 103}, "at 600 K": {"pure": 177, "with_defects": 74.8}, "with boundaries that limit free paths to 20 nm, at 300 K": {"pure": 34.1, "with_defects": 25.6}, "with boundaries that limit free paths to 100 nm, at 300 K": {"pure": 105, "with_defects": 52.9}, "with boundaries that limit free paths to 1000 nm, at 300 K": {"pure": 272, "with_defects": 82.5}}, "below_which_half_of_the_heat_is_carried_by_relaxation_times_at_300_K": {"frequency_THz": {"pure": 5.7}, "free_path_nm": {"pure": 540}}, "mean_scattering_rates_of_phonons_at_300_K_per_ns": {"1.5 THz": {"by_the_defects": 0.44, "by_their_bonds_alone": 0.43, "in_the_pure_crystal": 2.3}, "2 THz": {"by_the_defects": 1.6, "by_their_bonds_alone": 1.5, "in_the_pure_crystal": 4.8}, "3 THz": {"by_the_defects": 12, "by_their_bonds_alone": 12, "in_the_pure_crystal": 7.2}, "4 THz": {"by_the_defects": 83, "by_their_bonds_alone": 78, "in_the_pure_crystal": 6.8}, "6 THz": {"by_the_defects": 230, "by_their_bonds_alone": 180, "in_the_pure_crystal": 15}, "8 THz": {"by_the_defects": 130, "by_their_bonds_alone": 110, "in_the_pure_crystal": 36}}}, "lowest_resonance": {"frequency_THz": 5.1}, "the_guest's_neighbours": [{"to": "1 B", "distance_Å": 1.44, "stretching_constant_eV_per_Å2": 32.5}, {"to": "2 P", "distance_Å": 1.71, "stretching_constant_eV_per_Å2": 21.5}], "principal_stiffnesses_against_moving_that_atom_alone_eV_per_Å2": {"C": [3.2, 43.7, 48.2]}}, "HSE06": {"mean_conductivity_at_300_K_W_per_m_K": {"pure": 513, "1e17 per cm³": 505, "1e18 per cm³": 457, "1e19 per cm³": 309, "1e20 per cm³": 133, "1e21 per cm³": 41.2}, "defects_per_cm3_that_lower_it_by": {"a tenth": 8.8e+17, "half": 1.9e+19}, "with_1e20_defects_per_cm3": {"fall_at_300_K_percent": 74, "added_thermal_resistivity_at_300_K_m_K_per_kW": 5.6, "conductivity_at_300_K_with_part_of_the_scattering_W_per_m_K": {"the change of the bonds alone, as if the guest had no mass": 139}, "other_conductivities_W_per_m_K": {"at 200 K": {"pure": 1010, "with_defects": 197}, "at 400 K": {"pure": 339, "with_defects": 105}, "at 600 K": {"pure": 202, "with_defects": 77.3}, "with boundaries that limit free paths to 20 nm, at 300 K": {"pure": 35.3, "with_defects": 26.4}, "with boundaries that limit free paths to 100 nm, at 300 K": {"pure": 112, "with_defects": 54.8}, "with boundaries that limit free paths to 1000 nm, at 300 K": {"pure": 305, "with_defects": 83.4}}, "below_which_half_of_the_heat_is_carried_by_relaxation_times_at_300_K": {"frequency_THz": {"pure": 5.9}, "free_path_nm": {"pure": 550}}, "mean_scattering_rates_of_phonons_at_300_K_per_ns": {"1.5 THz": {"by_the_defects": 0.74, "by_their_bonds_alone": 0.73, "in_the_pure_crystal": 2.2}, "2 THz": {"by_the_defects": 2.8, "by_their_bonds_alone": 2.8, "in_the_pure_crystal": 4.2}, "3 THz": {"by_the_defects": 28, "by_their_bonds_alone": 27, "in_the_pure_crystal": 6.2}, "4 THz": {"by_the_defects": 220, "by_their_bonds_alone": 210, "in_the_pure_crystal": 6.6}, "6 THz": {"by_the_defects": 180, "by_their_bonds_alone": 170, "in_the_pure_crystal": 12}, "8 THz": {"by_the_defects": 130, "by_their_bonds_alone": 110, "in_the_pure_crystal": 32}}}, "lowest_resonance": {"frequency_THz": 4.4}, "the_guest's_neighbours": [{"to": "1 B", "distance_Å": 1.44, "stretching_constant_eV_per_Å2": 33.9}, {"to": "2 P", "distance_Å": 1.7, "stretching_constant_eV_per_Å2": 22.4}], "principal_stiffnesses_against_moving_that_atom_alone_eV_per_Å2": {"C": [2.9, 44.9, 49.3]}}, "PBEsol": {"mean_conductivity_at_300_K_W_per_m_K": {"pure": 475, "1e17 per cm³": 466, "1e18 per cm³": 416, "1e19 per cm³": 276, "1e20 per cm³": 117, "1e21 per cm³": 34.9}, "defects_per_cm3_that_lower_it_by": {"a tenth": 7.3e+17, "half": 1.7e+19}, "with_1e20_defects_per_cm3": {"fall_at_300_K_percent": 75, "added_thermal_resistivity_at_300_K_m_K_per_kW": 6.5, "conductivity_at_300_K_with_part_of_the_scattering_W_per_m_K": {"the change of the bonds alone, as if the guest had no mass": 121}, "other_conductivities_W_per_m_K": {"at 200 K": {"pure": 938, "with_defects": 169}, "at 400 K": {"pure": 314, "with_defects": 92.5}, "at 600 K": {"pure": 187, "with_defects": 68.4}, "with boundaries that limit free paths to 20 nm, at 300 K": {"pure": 33.5, "with_defects": 25.1}, "with boundaries that limit free paths to 100 nm, at 300 K": {"pure": 104, "with_defects": 51.2}, "with boundaries that limit free paths to 1000 nm, at 300 K": {"pure": 280, "with_defects": 75.6}}, "below_which_half_of_the_heat_is_carried_by_relaxation_times_at_300_K": {"frequency_THz": {"pure": 5.5}, "free_path_nm": {"pure": 600}}, "mean_scattering_rates_of_phonons_at_300_K_per_ns": {"1.5 THz": {"by_the_defects": 1.5, "by_their_bonds_alone": 1.5, "in_the_pure_crystal": 2.5}, "2 THz": {"by_the_defects": 6.2, "by_their_bonds_alone": 6.2, "in_the_pure_crystal": 4.5}, "3 THz": {"by_the_defects": 100, "by_their_bonds_alone": 100, "in_the_pure_crystal": 5.9}, "4 THz": {"by_the_defects": 290, "by_their_bonds_alone": 270, "in_the_pure_crystal": 6.4}, "6 THz": {"by_the_defects": 140, "by_their_bonds_alone": 150, "in_the_pure_crystal": 13}, "8 THz": {"by_the_defects": 110, "by_their_bonds_alone": 110, "in_the_pure_crystal": 41}}}, "lowest_resonance": {"frequency_THz": 3.7}, "the_guest's_neighbours": [{"to": "1 B", "distance_Å": 1.44, "stretching_constant_eV_per_Å2": 32.3}, {"to": "2 P", "distance_Å": 1.71, "stretching_constant_eV_per_Å2": 20.9}], "principal_stiffnesses_against_moving_that_atom_alone_eV_per_Å2": {"C": [2.4, 41.9, 45.5]}}}, "agreement": "At 300 K, 1e20 of these defects per cm³ lower the mean conductivity by 71% in r²SCAN, 74% in HSE06 and 75% in PBEsol. So the methods roughly agree on the added resistivity, whose largest value is 1.22 times the smallest. The lowest resonance is at 5.1 THz in r²SCAN, 4.4 THz in HSE06 and 3.7 THz in PBEsol.", "structure": {"host": {"cell_in_Å": {"r²SCAN": {"a": 4.532}, "HSE06": {"a": 4.516}, "PBEsol": {"a": 4.521}}, "sites_in_r²SCAN": [["B", "4a", 0.0, 0.0, 0.0], ["P", "4c", 0.25, 0.25, 0.25]], "starting_structure": "a measured one from the Crystallography Open Database"}, "the_guest's_place_in_r²SCAN_as_fractions_of_the_cell": [0.674, 0.0, 0.5], "nearby_atoms_in_r²SCAN_in_Å_from_the_guest_with_x_along_a_and_y_in_the_plane_of_a_and_b": [["C", 0.0, 0.0, 0.0], ["B", -1.44, 0.0, 0.0], ["P", 0.57, 1.14, 1.14], ["P", 0.57, -1.14, -1.14], ["P", -2.16, -1.21, 1.21], ["P", -2.16, 1.21, -1.21], ["B", 1.57, 0.0, 2.32], ["B", 1.57, 2.32, 0.0], ["B", 1.57, -2.32, 0.0], ["B", 1.57, 0.0, -2.32], ["P", 2.66, -1.15, 1.15], ["P", 2.66, 1.15, -1.15], ["B", -0.77, -2.2, -2.2], ["B", -0.77, 2.2, 2.2], ["B", -0.8, -2.24, 2.24], ["B", -0.8, 2.24, -2.24]]}, "notes": {"on all the methods": ["These values are for this defect alone, spread at random, with no clusters or precipitates. The higher concentrations may be far more than the crystal can dissolve.", "Spin–orbit coupling is left out.", "In r²SCAN, the added resistivity at 1e20 per cm³ changes by 0.39% without the finest mesh of wavevectors, by relaxation times, and by 0.44% if the second neighbours' own force constants come from the strain alone.", "In the small supercell, one k-point leaves a force of up to 0.51 eV/Å in r²SCAN on the structure that was relaxed with several. So the defect feels its periodic images strongly there, and the other methods' differences from r²SCAN are less sure.", "The pure crystal's own force constants and scattering rates were calculated once beforehand, in 77 core-hours, which the runs below leave out."], "on r²SCAN": ["Left free, it lost some of the symmetry of r²SCAN's structure in the small supercell, but gained only 2 meV by that. The single k-point lacks that symmetry too and is the likely cause, so it was relaxed again with the symmetry held, and that is the structure used."], "on HSE06": ["Left free, it lost some of the symmetry of r²SCAN's structure in the small supercell, but gained under 1 meV by that. The single k-point lacks that symmetry too and is the likely cause, so it was relaxed again with the symmetry held, and that is the structure used."], "on PBEsol": ["Force constants that should be equal differ from their mean by up to 0.64 eV/Å², or 3% of a host atom's stiffness, so they are rough.", "Left free, it lost some of the symmetry of r²SCAN's structure in the small supercell, but gained under 1 meV by that. The single k-point lacks that symmetry too and is the likely cause, so it was relaxed again with the symmetry held, and that is the structure used."]}, "run_times": ["r²SCAN relaxation in VASP (65 atoms): 364 s on 32 vCPUs (AMD EPYC).", "r²SCAN relaxation in VASP, 3 runs (65 to 217 atoms): 45 to 663 s each on 16 vCPUs (AMD EPYC, Intel Xeon).", "r²SCAN force constants in VASP, 7 runs (65 to 217 atoms): 786 to 1,746 s each on 16 vCPUs (AMD EPYC, Intel Xeon).", "the change in the force constants, and the supercell's stability, 7 runs: 1 to 2 s each on 4 vCPUs (AMD EPYC, Intel Xeon).", "the change in the force constants, matched between the supercells, 3 runs: 1 to 2 s each on 4 vCPUs (AMD EPYC, Intel Xeon).", "the T-matrix, and the Boltzmann equation in phono3py, 3 runs: 382 to 396 s each on 16 vCPUs (AMD EPYC).", "the scattering's phase shifts, for any resonances, 3 runs: 85 to 100 s each on 16 vCPUs (AMD EPYC).", "HSE06 relaxation in VASP, 2 runs (65 atoms): 179 to 282 s each on 16 vCPUs (AMD EPYC).", "HSE06 force constants in VASP, 2 runs (65 atoms): 558 to 1,633 s each on 16 vCPUs (AMD EPYC, Intel Xeon).", "PBEsol relaxation in VASP, 2 runs (65 atoms): 46 to 58 s each on 16 vCPUs (AMD EPYC, Intel Xeon).", "PBEsol force constants in VASP, 2 runs (65 atoms): 114 to 218 s each on 16 vCPUs (AMD EPYC, Intel Xeon)."]}